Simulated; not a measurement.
{"formula": "CrSbPoO6", "space_group": "P-31c", "property": "electric field gradients and quadrupole couplings", "method": {"name": "r²SCAN+U (U = 1 eV on Cr)", "program": "dft", "known_error": "In our tests on 74 crystals, none a known magnet or with a U, 83 quadrupole couplings lay typically 10% from the measured ones, but small ones can be far off, and in four salts with nearly degenerate d orbitals Fe's Mössbauer splittings were mostly 1.6 to 3 times too large."}, "notes": ["The gradients are for atoms at rest. Vzz is the tensor's principal value of largest size. A coupling is the size of eQVzz/h, for the isotope's tabulated quadrupole moment Q (Stone, IAEA, INDC(NDS)-0833, 2021).", "Spin–orbit coupling is left out, which can move the gradients at and beside Sb and Po. In our tests it moved some heavy elements' by next to nothing, and Bi's in Bi₂Se₃ by over half.", "We haven't compared a gradient at Po with measurement, so the known error doesn't cover it.", "The gradients are those of the magnetic state, whose order, uneven filling of the orbitals or slight distortion can give a site a gradient or an asymmetry that the structure's symmetry forbids. Where it makes a site's atoms differ, the largest is given. An NQR line leaves out the hyperfine field of that order, which would split it.", "The remaining notes are on the crystal's structure and ground state.", "Nearly all the compounds of Po from which the hull is built are copies of like elements' compounds, so a missing competing phase is likelier than usual.", "Without spin–orbit coupling, the gap in r²SCAN+U of a compound of Pb, Bi or Po can be far wider than the real one, as it is in PbTe and Bi₂Te₃.", "With spin–orbit coupling a gap in r²SCAN+U is usually too narrow, so it needn't be nearer the real one than the gap without.", "r²SCAN+U can choose the wrong magnetic order, or give one to a crystal that really has none."], "caution": "The crystal's structure or ground state is in some doubt; see the notes after the results.", "structure": {"cell": {"a": 5.188, "c": 9.496}, "sites": [["Cr", "2c", "1/3", "2/3", 0.25], ["Sb", "2d", "2/3", "1/3", 0.25], ["Po", "2b", 0, 0, 0], ["O", "12i", -0.0002, 0.3577, 0.1366]], "relaxed_in": "r²SCAN+U (U = 1 eV on Cr)", "starting_structure": "a guess, made by putting other elements into another crystal's structure, with its cell estimated from like compounds, by learned potentials and a fit to DFT's volumes"}, "values": {"sites": {"Cr": {"Vzz_1e21_V_per_m2": 0.47, "asymmetry": 0.0, "isotope": "53Cr", "quadrupole_coupling_size_MHz": 1.71, "highest_NQR_line_MHz": 0.856}, "Sb": {"Vzz_1e21_V_per_m2": 4.07, "asymmetry": 0.01, "Vzz_axis": "along c", "isotope": "121Sb", "quadrupole_coupling_size_MHz": 53.4, "highest_NQR_line_MHz": 16.0}, "Po": {"Vzz_1e21_V_per_m2": -12.5, "asymmetry": 0.01}, "O": {"Vzz_1e21_V_per_m2": -9.38, "asymmetry": 0.71, "isotope": "17O", "quadrupole_coupling_size_MHz": 5.8, "highest_NQR_line_MHz": 1.61}}}, "ground_state": {"method": "r²SCAN+U", "program": "dft", "energy_above_hull_meV_per_atom": 17, "magnetic_order": "antiferromagnetic"}, "notes_on_the_results": {"notes": ["By Löwdin's projections, Sb's p orbital along the axis of Vzz holds 0.58 electrons, and the two across it 0.60 each on average. These counts move charge from anions to cations, so they compare only between sites with like neighbours, and to about 0.03 electron. In our tests an imbalance of under 0.2 electron followed the gradient poorly.", "The remaining notes are on the crystal's structure and ground state.", "The ground state's band edges weren't searched for again with spin–orbit coupling, so its gap with that may be too wide."]}, "run_times": {"this_property": ["r²SCAN+U single point with electric field gradients (36 atoms, 128 k-points, spin-polarised): 83 s on 16 vCPUs (Intel Xeon).", "r²SCAN+U single point (36 atoms, 128 k-points, spin-polarised): 1.7 min on 16 vCPUs (Intel Xeon).", "Together these used 49 vCPU-minutes."]}}